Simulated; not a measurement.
{"formula": "Ag2FeScO4", "space_group": "P-3m1", "property": "lattice thermal conductivity", "of": {"temperature_K": 600}, "method": {"name": "the phonons' Boltzmann equation with three-phonon, four-phonon and isotope scattering but none by spins, and wave-like tunnelling between branches, on forces from r²SCAN+U", "program": "The DFT code, phono3py 4.13 and FourPhonon 1.3, with our own scripts for the force constants", "known_error": "In our test of r²SCAN near 300 K on 7 crystals with such strongly damped phonons, it was typically a factor of 1.4 from the measured value, and mostly too low. None of those was a metal or a magnet, or held hydrogen."}, "notes": ["The crystal is taken as perfectly ordered, and any mixing of its elements on one kind of site, as in a solid solution, would usually lower the conductivity, and greatly if their masses differ widely.", "The conductivity is a mean over directions, for the perfect lattice as it is at 0 K, whether or not that survives to this temperature.", "The force constants were fitted to the forces in 28 randomly displaced supercells, with Born charges found by perturbation theory with PBEsol+U, on the crystal as relaxed in that, with a U of 3.5 eV on Fe.", "The strongest bonds set the cubic forces' share, which says little of a loosely held atom.", "The carriers' medians are weighted by the heat that each mode carries, and that of the free path needn't be the product of the other two. These medians follow whichever modes still carry the heat, so more scattering can raise them.", "Branches are counted from the lowest at each wavevector.", "The phonons' mesh has 1,445 wavevectors, and a listed mode's share of the heat is that of all its equivalent wavevectors together. The modes nearest Γ also stand for the longer waves that the mesh misses, so their shares, and those of the lowest frequencies, depend on the mesh. The four-phonon rates are sampled at random, so the lifetime and share of a mode that is scattered mostly that way can be far off.", "Tunnelling between branches is in the conductivity, and is left out of the shares of the heat and of the medians.", "An element's sites are numbered in the order in which the structure lists them.", "The heat capacity and the diffusivity too are the vibrations' alone.", "Wavevectors q are in the reciprocal axes of the conventional cell.", "The remaining notes are on the crystal's structure and ground state.", "In our tests on oxides, the gap in r²SCAN with a U missed measured ones by 0.5 eV on average, and was about as often too wide as too narrow.", "r²SCAN+U can choose the wrong magnetic order, or give one to a crystal that really has none."], "caution": "Some of these results are doubtful; see the notes after them.", "values": {"conductivity_W_per_m_K": 8.7, "conductivity_by_axis_W_per_m_K": {"a": 7.9, "b": 7.9, "c": 10}, "isotopically_pure_conductivity_W_per_m_K": 8.7, "conductivity_in_100_nm_grains_W_per_m_K": 6.3, "conductivity_by_axis_within_one_100_nm_grain_W_per_m_K": {"a": 6.1, "b": 6.1, "c": 6.7}, "frequency_below_which_heat_is_carried_in_100_nm_grains_cm-1": {"50%": 122, "90%": 304}, "percent_of_heat_by_the_lowest_three_branches_in_100_nm_grains": 22, "lattice_thermal_diffusivity_mm2_per_s": 2.9, "isochoric_heat_capacity_MJ_per_m3_K": 2.97, "heat_carriers": {"median_free_path_nm": 17, "median_speed_km_per_s": 3.8, "median_lifetime_ps": 4.7, "percent_of_heat_capacity_that_carries_half_the_heat": 1.8}, "frequency_below_which_heat_is_carried_cm-1": {"50%": 94, "90%": 276}, "percent_of_heat_by_frequency_cm-1": {"0 to 50": 37, "50 to 100": 14, "100 to 150": 22, "150 to 200": 8, "200 to 250": 6, "250 to 300": 4, "300 to 350": 3, "350 to 400": 1, "over 400": 4}, "percent_of_heat_by_branch": {"1": 16, "2": 14, "3": 5, "4": 5, "5": 11, "6": 7, "7 to 24": 42}, "modes_that_carry_the_most_heat": [{"branch": 2, "at": "q = (1/17, 1/17, 1/5)", "equivalent_wavevectors": 12, "frequency_cm-1": 40, "speed_km_per_s": 4.6, "lifetime_ps": 34, "percent_of_heat": 3.6}, {"branch": 5, "at": "q = (0, 0, 1/5)", "equivalent_wavevectors": 2, "frequency_cm-1": 42, "speed_km_per_s": 7.8, "lifetime_ps": 48, "percent_of_heat": 2.8}, {"branch": 1, "at": "q = (1/17, 0, 0)", "equivalent_wavevectors": 6, "frequency_cm-1": 11, "speed_km_per_s": 1.6, "lifetime_ps": 210, "percent_of_heat": 2.0}, {"branch": 4, "at": "q = (1/17, 0, 1/5)", "equivalent_wavevectors": 6, "frequency_cm-1": 48, "speed_km_per_s": 5.6, "lifetime_ps": 18, "percent_of_heat": 1.7}, {"branch": 2, "at": "q = (1/17, 0, 1/5)", "equivalent_wavevectors": 6, "frequency_cm-1": 34, "speed_km_per_s": 3.3, "lifetime_ps": 50, "percent_of_heat": 1.7}, {"branch": 2, "at": "q = (0, 1/17, 1/5)", "equivalent_wavevectors": 6, "frequency_cm-1": 34, "speed_km_per_s": 3.3, "lifetime_ps": 49, "percent_of_heat": 1.6}, {"branch": 2, "at": "q = (1/17, 0, 0)", "equivalent_wavevectors": 6, "frequency_cm-1": 23, "speed_km_per_s": 2.9, "lifetime_ps": 49, "percent_of_heat": 1.6}, {"branch": 3, "at": "q = (1/17, 0, 0)", "equivalent_wavevectors": 6, "frequency_cm-1": 38, "speed_km_per_s": 4.1, "lifetime_ps": 24, "percent_of_heat": 1.6}], "heat_capacity_weighted_anharmonic_linewidth_percent_of_frequency": 5.7, "that_linewidth_without_four_phonon_scattering_percent": 3.1, "cubic_forces_at_classical_thermal_displacements_percent_of_harmonic": 25, "four_phonon_percent_of_heat_carrying_phonons_scattering": 20, "tunnelling_percent_of_conductivity": 5}, "structure": {"cell": {"a": 3.129, "c": 12.405}, "sites": [["Ag", "2d", "1/3", "2/3", 0.2472], ["Fe", "1a", 0, 0, 0], ["Sc", "1b", 0, 0, 0.5], ["O", "2d", "1/3", "2/3", 0.0793], ["O", "2d", "1/3", "2/3", 0.4149]], "relaxed_in": "r²SCAN+U (U = 2.5 eV on Fe)", "starting_structure": "a calculated one from the Open Quantum Materials Database"}, "ground_state": {"method": "r²SCAN+U", "program": "dft", "energy_above_hull_meV_per_atom": 13, "magnetic_order": "antiferromagnetic"}, "notes_on_the_results": {"notes": ["The forces are those of the antiferromagnetic state that was calculated, at 0 K. Its spins then have less symmetry than the crystal, so the fit averages the force constants over their domains, and misses the harmonic forces by 2.2%. Heat that the spins carry is left out, and so is their scattering of phonons. That scattering would lower the lattice's part, above all where the spins are disordered. In our test at 300 K, MnF₂, MnO and MnTe, and NiO and Fe₂O₃ with a U, came out at 0.7 to 1.4 times their measured conductivities, but Cr₂O₃ at 3.4 times.", "The conductivity would be 41% higher without four-phonon scattering, and unchanged in the relaxation-time approximation. The rise without four-phonon scattering is more than those collisions' share suggests, partly since it rests on modes with little other scattering, which are sampled coarsely.", "Our own correction for the longest sound waves, which phono3py's mesh samples poorly, gives 7% of the conductivity.", "The grains' walls are taken to scatter every phonon. The conductivity in grains includes 0.39 W/(m K) of tunnelling, which was calculated again with the walls' scattering added to the modes' widths. The values by axis within one grain include tunnelling.", "Tunnelling isn't calculated again for the mean values without four-phonon scattering and with one isotope of each element, but is held at 0.39 W/(m K).", "By the fitted force constants, the lowest optical mode at Γ is 37 cm⁻¹, moving the atoms mostly perpendicular to c, with 37% of its kinetic energy on O (19% on O2 and 18% on O1), 34% on Fe and 28% on Sc; and the lowest mode of the waves that double the cell, at A, is 19 cm⁻¹, moving the atoms mostly perpendicular to c, with 43% of its kinetic energy on Ag, 37% on Fe and 20% on O (20% on O1). Under 40 cm⁻¹ the fit can be off by tens of cm⁻¹, and can hide a weak instability. A mode can be low because its atoms are heavy, so these shares needn't show which atom is held most loosely.", "At 600 K its phonons are strongly damped. Heat then also shifts their frequencies, which is left out, and can change the value by a third or more.", "A separate calculation of its harmonic spectrum, by frozen waves, found no imaginary mode at its own wavevectors.", "The remaining notes are on the crystal's structure and ground state.", "In its magnetic order, a distortion shifts atoms by up to 0.01 Å, which is averaged out in the structure that is given."]}, "run_times": {"this_property": ["Drawing of randomly displaced supercells: 2 s on 4 vCPUs (AMD EPYC).", "r²SCAN+U single point, 32 runs (spin-polarised): from 54 s (96 atoms, 2×2×2 k-mesh) to 3.3 min (160 atoms, 8 k-points) on 16 vCPUs (AMD EPYC), summing to 56 min.", "PBEsol+U single point (32 atoms, 25 k-points, spin-polarised): 32 s on 4 vCPUs (AMD EPYC).", "PBEsol+U single point (32 atoms, 100 k-points, spin-polarised): 18 s on 16 vCPUs (AMD EPYC).", "PBEsol+U relaxation (32 atoms, 25 k-points, spin-polarised, 5 steps): 20 s on 16 vCPUs (AMD EPYC).", "PBEsol+U single point with band energies, 3 runs (32 atoms, 100 k-points, spin-polarised): from 35 s (bands at 25 k-points) to 49 s (bands at 56 k-points) on 16 vCPUs (AMD EPYC), summing to 2.1 min.", "PBEsol+U DFPT permittivity and Born charges with their ground state (32 atoms, 60 k-points, further k-points of its own for the field's response, spin-polarised): 4.6 min on 16 vCPUs (AMD EPYC).", "phono3py and FourPhonon, phonon Boltzmann transport with three-phonon scattering and randomly sampled four-phonon processes, after a fit of force constants to given forces (8 atoms, 1,445 three-phonon q-points): 7.3 min on 16 vCPUs (AMD EPYC).", "Together these used 19 vCPU-hours."]}}